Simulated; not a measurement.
{"formula": "Ca2MgCu3As4", "space_group": "P-4m2", "property": "Bader charges", "method": {"name": "r²SCAN, with Bader's analysis of the density", "program": "our DFT code", "known_error": "In our tests on over 100 crystals, our DFT code's and VASP's mean charges of an element differed by 0.01 e in the median, and by about 0.3 e at most, in perchlorates, where our DFT code's match a calculation with all the electrons."}, "notes": ["Sites are numbered by element in the order of the structure's list, and are given only where an element's atoms differ by 0.05 e or more.", "A Bader charge is not an oxidation state: in a salt it's usually smaller, and in an alloy it also counts how the atoms share the space.", "Our own script averages the atoms' charges, and gives any maximum of the density on a bond between two like atoms of a non-metal or metalloid to those atoms.", "Electrons between the atoms, as in an electride, count as an atom's unless the density has a maximum there."], "structure": {"cell": {"a": 4.245, "c": 10.361}, "sites": [["Ca", "2g", 0, 0.5, 0.2674], ["Mg", "1a", 0, 0, 0], ["Cu", "1b", 0.5, 0.5, 0], ["Cu", "2g", 0, 0.5, 0.6236], ["As", "1c", 0.5, 0.5, 0.5], ["As", "1d", 0, 0, 0.5], ["As", "2g", 0, 0.5, 0.8539]], "relaxed_in": "r²SCAN", "starting_structure": "a calculated one from the Alexandria database"}, "values": {"mean_charges_e": {"Ca": 1.45, "Mg": 1.61, "Cu": 0.0, "As": -1.13}, "charges_of_unlike_sites_e": {"As1": -0.62, "As2": -0.62, "As3": -1.63}, "mean_basin_volumes_Å3": {"Ca": 14.2, "Mg": 6.1, "Cu": 15.2, "As": 26.6}}, "ground_state": {"method": "r²SCAN", "program": "our DFT code", "energy_above_hull_meV_per_atom": 58, "magnetic_order": "none"}, "run_times": {"this_property": ["Our DFT code, r²SCAN single point with Bader charges (10 atoms, 486 k-points): 46 s on 4 vCPUs (AMD EPYC)."]}}